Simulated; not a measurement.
{"formula": "Co3RuS8", "space_group": "R-3", "property": "magnetic ground state among collinear orders", "method": {"name": "r²SCAN", "program": "dft", "known_error": "On metals of V to Ni other than oxides and halides in our tests, it told rightly whether a magnet has a net moment or is an antiferromagnet in 82 of 96, made strong magnets' net moments 14% too large on average, and gave moments to 13 of 22 that have no magnetic order. Its competing phases and elements may have used any of our builds. Put on one zero, their energies agreed within 0.13 meV per atom in nine of ten, but about one magnetic run in fifty ended in another state."}, "notes": ["The moments are spins alone, and a site's is that within a sphere whose radius is about 0.4 of its atom's shortest bond.", "The polarisation is averaged over about 0.1 eV.", "Without a U, r²SCAN can turn an insulating sulfide or selenide with moments into a metal, as r²SCAN did GaV₄S₈ in our tests, though most such metals had no gap in HSE06 either.", "r²SCAN can give a metal moments that are too large, or that the real one lacks, and can choose the wrong order."], "caution": "Some of these results are doubtful; see the notes after them.", "values": {"magnetic_order": "ferromagnetic", "kind_of_order_is_decided_in_this_method": true, "net_moment_μB_per_formula_unit": 3.0, "magnetisation_T": 0.2, "site_moments_μB": {"Co": 1.09, "Ru": -0.1}, "spin_polarisation_at_fermi_level_percent": 100, "whole_band_gap_of_the_insulating_spin_eV": 1.57, "list_of_orders": [{"order": "parallel spins", "energy_meV_per_magnetic_atom": 0}, {"order": "spins opposed in 1/3 of the Co–Co pairs at 3.93 Å, 1/3 at 3.94 Å and 1/3 at 5.56 Å", "energy_meV_per_magnetic_atom": 55}, {"order": "spins opposed in 2/3 of the Co–Co pairs at 3.93 Å, 2/3 at 3.94 Å and none at 5.56 Å", "energy_meV_per_magnetic_atom": 67}, {"order": "spins opposed in half of the Co–Co pairs at 3.93 Å, none at 3.94 Å and half at 5.56 Å", "energy_meV_per_magnetic_atom": 70}, {"order": "spins opposed in all of the Co–Co pairs at 3.93 Å, none at 3.94 Å and all at 5.56 Å", "energy_meV_per_magnetic_atom": 153}]}, "structure": {"cell": {"a": 7.882, "c": 9.598}, "sites": [["Co", "9d", 0.5, 0, 0.5], ["Ru", "3b", 0, 0, 0.5], ["S", "6c", 0, 0, 0.1088], ["S", "18f", 0.0188, 0.2606, 0.3687]], "relaxed_in": "r²SCAN", "starting_structure": "a calculated one, made by putting other elements into a structure from the Materials Project or the Crystallography Open Database and relaxing it with the learned potential PET-OMat"}, "ground_state": {"method": "r²SCAN", "program": "dft", "energy_above_hull_meV_per_atom": 12}, "notes_on_the_results": {"notes": ["By their coarse meshes of k-points, the list's energies can be several meV off.", "This is the lowest state found from 14 collinear starts. The list's distances and energies, per Co, are from rougher runs with fewer k-points, on the structure relaxed from parallel spins. With the two compared states relaxed and with the full k-points, the best other state lies 49 meV per Co higher. The list leaves out further states, from +82 up.", "It is a half-metal, with its gap in the minority spin."]}}